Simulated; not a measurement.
{"formula": "Na3OsO4(OH)2", "space_group": "P2_1/m", "property": "relaxed structure and formation energy", "method": {"name": "r²SCAN", "program": "dft", "known_error": "On oxides and halides in our tests, it missed measured formation enthalpies by 0.07 eV per atom and volumes by 1% on average. Its competing phases and elements may have used any of our builds. Put on one zero, their energies agreed within 0.13 meV per atom in nine of ten, but about one magnetic run in fifty ended in another state."}, "notes": ["The values with spin–orbit coupling rest on a further run, with no atom moved and the spins started along c. All the others leave it out.", "The hull is built from a list of measured and predicted phases of these elements, in the same method. Most of those were relaxed by a learned potential and then loosely by DFT, which in a few left the potential's cell as it was.", "In our tests the cohesive energies of 22 transition metals missed by 0.4 eV per atom on average, and a compound carries its elements' errors in proportion.", "A label such as Na1 counts that element's sites, in the structure's order.", "The formation energy is relative to bcc Na, hcp Os, O₂ molecules and H₂ molecules.", "Our list of phases has no other structure of this formula, so none was compared.", "Its gap is called direct or indirect in the zone of the magnetic cell, which is twice as large as the crystal's primitive cell and folds its bands.", "The magnetic orders were compared without spin–orbit coupling, which is strong on Os, and can change which is lowest.", "r²SCAN can choose the wrong magnetic order, or give one to a crystal that really has none."], "caution": "Some of these results are doubtful; see the notes after them.", "values": {"formation_energy_eV_per_atom": -1.463, "energy_above_hull_meV_per_atom": 0, "cohesive_energy_eV_per_atom": 4.22, "band_gap_eV": 0.92, "gap_is_direct": false, "least_direct_gap_eV": 0.94, "density_g_per_cm3": 4.32, "volume_Å3_per_atom": 11.45, "magnetic_order": "antiferromagnetic", "kind_of_order_is_decided_in_this_method": true, "net_moment_μB_per_formula_unit": 0.0, "formation_energy_with_spin_orbit_eV_per_atom": -1.463, "band_gap_with_spin_orbit_eV": 0.92, "dimensions_of_bonding": 3, "is_polar": false, "nearest_neighbours_Å": {"O–H": 0.97, "Os–O": 1.77, "Na–O": 2.29}, "neighbours": {"Na1": "6 O (5 at 2.29 to 2.53 and 1 at 2.92 Å) [1 more O at 3.10 Å]", "Na2": "7 O (6 at 2.30 to 2.66 and 1 at 3.07 Å) and 1 Na at 3.06 Å", "Os": "6 O (2 at 1.77, 2 at 1.81 and 2 at 2.15 Å) [OsO₆ octahedron, uneven bonds, angles 78 to 101°]", "O1": "1 Os at 1.77 Å and 3 Na (2 at 2.36 and 1 at 2.92 Å)", "O2": "1 Os at 1.77 Å and 5 Na (1 at 2.29, 2 at 2.66 and 2 at 3.07 Å)", "O3": "1 H at 0.97 Å, 1 Os at 2.15 Å and 3 Na (1 at 2.30, 1 at 2.37 and 1 at 2.42 Å)", "O4": "1 Os at 1.81 Å and 3 Na (1 at 2.36, 1 at 2.37 and 1 at 2.53 Å)", "H": "1 O at 0.97 Å, facing 1 O at 1.90 Å (O–H···O 168°)"}, "shortest_distances_of_other_pairs_Å": {"Na–Os": 3.15}, "lowest_mixture_of_other_formulas": [{"formula": "Na3OsO5", "space_group": "P3_121", "share_of_atoms": 0.667, "formation_energy_eV_per_atom": -1.554, "structure_is_from": "the Materials Project"}, {"formula": "NaOH·4H2O", "space_group": "C2", "share_of_atoms": 0.278, "formation_energy_eV_per_atom": -1.146, "structure_is_from": "the Materials Project"}, {"formula": "NaOsO4", "space_group": "I4_1/a", "share_of_atoms": 0.056, "formation_energy_eV_per_atom": -1.349, "structure_is_by_analogy": true}], "energy_above_that_mixture_meV_per_atom": -33}, "measured": ["Measured at an unlisted temperature: a = 5.761 Å, b = 9.299 Å, c = 5.948 Å and β = 118.17° (Mogare et al., Acta Crystallographica E, 2006; COD 2208448). The relaxed volume is 2.2% smaller. In the measured cell, the relaxed fractional coordinates put every atom but H within 0.04 Å of its measured place, and every H within 0.17 Å. A measured place of H is often rough, above all where it was found with X-rays, which hardly see H and put it too near the atom that it is bonded to.", "Measured: volume 11.71 Å³/atom (293 K, diffraction)."], "structure": {"cell": {"a": 5.72, "b": 9.213, "c": 5.906, "beta": 118.01}, "sites": [["Na", "2e", 0.0179, 0.25, 0.4799], ["Na", "4f", 0.4542, 0.0726, 0.2492], ["Os", "2e", 0.7824, 0.25, 0.8789], ["O", "2e", 0.1322, 0.25, 0.0166], ["O", "2e", 0.4634, 0.25, 0.6077], ["O", "4f", 0.1776, 0.5821, 0.3541], ["O", "4f", 0.2572, 0.6085, 0.9283], ["H", "4f", 0.0149, 0.5288, 0.2505]], "relaxed_in": "r²SCAN", "before_relaxation": {"source": "a measured one from the Crystallography Open Database", "space_group": "P2_1/m", "cell": {"a": 5.761, "b": 9.299, "c": 5.948, "beta": 118.17}, "sites": [["Na", "2e", 0.0207, 0.25, 0.485], ["Na", "4f", 0.4553, 0.0719, 0.2497], ["Os", "2e", 0.781, 0.25, 0.881], ["O", "2e", 0.1298, 0.25, 0.021], ["O", "2e", 0.4624, 0.25, 0.6089], ["O", "4f", 0.18, 0.585, 0.3527], ["O", "4f", 0.2585, 0.6095, 0.9299], ["H", "4f", 0.042, 0.539, 0.259]]}}, "notes_on_the_results": {"notes": ["DFT reaches this structure both by itself and after a learned potential has taken the relaxation's first steps. No distortion of lower symmetry was looked for, except any that an order of spins or orbitals brings, so the crystal may be unstable against one.", "Through its 6 O, Na1 shares a face with 1 Os, edges with 2 Na and 1 Os, and corners with 10 Na (Na–O–Na 95 to 169°) and 1 Os. Through its 7 O, Na2 shares faces with 1 Na and 1 Os, edges with 3 Na and 1 Os, and corners with 8 Na and 2 Os. Through its 6 O, Os shares faces with 3 Na, edges with 3 Na, and corners with 5 Na.", "Without a U, the gap in r²SCAN of a compound with moments on an open d shell can be several times too narrow."]}, "run_times": {"relaxation_and_ground_state": ["The learned potential PET-MAD, first guess at the structure, which DFT may not use (24 atoms): 12 s on 4 vCPUs (AMD EPYC).", "r²SCAN single point, 23 runs: from 6 s (24 atoms, 90 k-points, light settings) to 24 s (48 atoms, 72 k-points, spin-polarised) on 16 vCPUs (AMD EPYC), summing to 5.3 min.", "r²SCAN single point (24 atoms, 32 k-points, spin-polarised): 22 s on 4 vCPUs (AMD EPYC).", "r²SCAN relaxation, 2 runs (24 atoms, spin-polarised): 19 s (32 k-points, 8 steps) and 30 s (90 k-points, 9 steps) on 16 vCPUs (AMD EPYC).", "r²SCAN single point with band energies, 3 runs (48 atoms, spin-polarised): from 24 s (24 k-points, bands at 15 k-points) to 75 s (72 k-points, bands at 110 k-points) on 16 vCPUs (AMD EPYC), summing to 2.5 min.", "r²SCAN+SOC single point with band energies (48 atoms, 24 k-points, bands at 15 k-points): 6.9 min on 16 vCPUs (AMD EPYC).", "Together these used 4.2 vCPU-hours."]}}